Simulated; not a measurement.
{"formula": "BaYb6Si7O24", "space_group": "P2_1/m", "property": "a calculation that gave no result", "of": {"calculation": "an absorption spectrum", "settings": {"gap": "HSE06", "wavelength": 589, "thickness": 500}}, "method": {"name": "an absorption spectrum, for the crystal as relaxed in r²SCAN", "program": "dft"}, "notes": ["The remaining notes are on the crystal's structure and ground state.", "r²SCAN binds trivalent Yb too weakly, by about 0.6 eV for each Yb atom beyond its usual error, and divalent YbCl₂ by 0.4, in our tests against measurement. It also puts Yb's filled 4f levels too high, which narrows the gap of a compound of divalent Yb or closes it.", "Beside the open 4f shell of trivalent Ce, Eu or Yb, the gap in r²SCAN usually opens at the 4f levels, and was 4 to 8 times too narrow in our tests on five oxides.", "With spin–orbit coupling a gap in r²SCAN is usually too narrow, so it needn't be nearer the real one than the gap without.", "r²SCAN can choose the wrong magnetic order, or give one to a crystal that really has none."], "caution": "The crystal's structure or ground state is in some doubt; see the notes after the results.", "structure": {"cell": {"a": 5.524, "b": 27.309, "c": 6.818, "beta": 107.06}, "sites": [["Ba", "2e", 0.2194, 0.25, 0.1024], ["Yb", "4f", 0.281, 0.0985, 0.4101], ["Yb", "4f", 0.3203, 0.5428, 0.8185], ["Yb", "4f", 0.3785, 0.6844, 0.2302], ["Si", "2e", 0.0414, 0.25, 0.5735], ["Si", "4f", 0.1775, 0.1126, 0.8871], ["Si", "4f", 0.2218, 0.5258, 0.2985], ["Si", "4f", 0.2519, 0.6675, 0.7022], ["O", "2e", 0.3349, 0.25, 0.7122], ["O", "2e", 0.8441, 0.25, 0.7092], ["O", "4f", -0.0047, 0.2023, 0.4211], ["O", "4f", 0.0057, 0.0646, 0.7964], ["O", "4f", 0.0077, 0.1596, 0.9001], ["O", "4f", 0.0839, 0.0255, 0.3244], ["O", "4f", 0.1212, 0.6154, 0.7234], ["O", "4f", 0.3484, 0.1236, 0.7316], ["O", "4f", 0.3598, 0.0958, 0.111], ["O", "4f", 0.3869, 0.6943, 0.9164], ["O", "4f", 0.3897, 0.5188, 0.1398], ["O", "4f", 0.3927, 0.5477, 0.5163], ["O", "4f", 0.4445, 0.6643, 0.5605]], "relaxed_in": "r²SCAN", "starting_structure": "a measured one from the Crystallography Open Database"}, "ground_state": {"method": "r²SCAN", "program": "dft", "energy_above_hull_meV_per_atom": 0, "magnetic_order": "ferrimagnetic", "kind_of_order_is_decided_in_this_method": false}, "notes_on_the_results": {"notes": ["The electrons settled in another state when the spectrum was calculated.", "The remaining notes are on the crystal's structure and ground state.", "The magnetic order is undecided, since the lowest states are too close to rank with confidence.", "The ground state's band edges weren't searched for again with spin–orbit coupling, so its gap with that may be too wide."]}, "run_times": {"this_calculation": ["r²SCAN single point with independent-particle optics, with its SCF unconverged, 2 runs (76 atoms, 40 k-points, 285 empty bands, spin-polarised): 30 to 95 min each on 16 vCPUs.", "r²SCAN single point with independent-particle optics (76 atoms, 40 k-points, 285 empty bands, k·p interpolation between the k-points, spin-polarised): 4.2 h on 32 vCPUs (Intel Xeon).", "Together these used 168 vCPU-hours."]}}